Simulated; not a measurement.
{"formula": "La2I5", "space_group": "P2_1/m", "property": "band gap", "method": {"name": "HSE06, without phonons or spin–orbit coupling, but for the values that name the coupling", "program": "dft", "known_error": "We have no test on such magnets, and in our tests on 44 magnetic insulators of 3d metals HSE06 missed the measured gap by 0.7 eV on average."}, "notes": ["Whether the gap is direct is judged in the zone of the magnetic cell, which is twice as large as the crystal's primitive cell and folds its bands.", "That is with the moments along c, and is only an estimate, since a magnet's band edges may be other states in the two methods.", "The remaining notes are on the crystal's structure and ground state.", "r²SCAN+rVV10 can choose the wrong magnetic order, or give one to a crystal that really has none."], "caution": "The crystal's structure or ground state is in some doubt; see the notes after the results.", "values": {"band_gap_eV": 0.71, "gap_type": "indirect", "least_direct_gap_eV": 0.88, "band_gap_with_spin_orbit_eV": 0.7, "sizes_of_the_largest_moments_within_atomic_spheres_μB": {"La": 0.18}}, "structure": {"cell": {"a": 8.665, "b": 4.431, "c": 14.588, "beta": 90.15}, "sites": [["La", "2e", 0.0797, 0.25, 0.3416], ["La", "2e", 0.5867, 0.25, 0.8415], ["I", "2e", 0.1424, 0.25, 0.1193], ["I", "2e", 0.1632, 0.25, 0.7264], ["I", "2e", 0.4535, 0.25, 0.321], ["I", "2e", 0.6498, 0.25, 0.0711], ["I", "2e", 0.8053, 0.25, 0.5085]], "relaxed_in": "r²SCAN+rVV10", "starting_structure": "a measured one from the Crystallography Open Database"}, "ground_state": {"method": "r²SCAN+rVV10", "program": "dft", "energy_above_hull_meV_per_atom": 0, "band_gap_eV": 0.49, "band_gap_with_spin_orbit_eV": 0.49, "magnetic_order": "antiferromagnetic", "kind_of_order_is_decided_in_this_method": false}, "notes_on_the_results": {"notes": ["The gap with spin–orbit coupling is HSE06's, less the 0.01 eV that the coupling takes from the gap in r²SCAN+rVV10 on this structure.", "The remaining notes are on the crystal's structure and ground state.", "The magnetic order is undecided, since the lowest states are too close to rank with confidence.", "The gap depends on the order: in r²SCAN+rVV10 and on the same k-points, another state, with a net moment of 1.0 μB per formula unit, has a gap that is 0.19 eV narrower."]}, "run_times": {"this_property": ["HSE06 single point with band energies (28 atoms, 4 k-points, bands at 9 k-points, spin-polarised): 4.0 min on 32 vCPUs (AMD EPYC)."]}}